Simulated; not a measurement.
{"formula": "Si3N4", "space_group": "Fd-3m", "property": "the band gap as a Kohn–Sham gap plus an explicit derivative discontinuity", "method": {"name": "the GLLB-SC potential, starting from the crystal as relaxed in r²SCAN", "program": "GPAW 26.7.0", "run_in": "GLLB-SC", "in_general": "Kuisma and colleagues' potential (2010) models exact exchange, and jumps when an electron is added. It runs self-consistently on the ground state's structure, in any antiferromagnetic order, without spin–orbit coupling. Against measured gaps (Tran and Blaha's list, 2017), at measured cells, ours err by 0.35 eV without bias for 29 common s–p semiconductors. They average 0.8 eV too high for 19 wide-gap insulators, and 0.9 too low for four copper(I) compounds. GPAW gives the levels and the discontinuity, and our own scripts find the band edges. Any check in JDFTx uses pseudopotentials from an atomic solver of our own, since it can't read GPAW's files."}, "values": {"band_gap_in_GLLB-SC_in_eV": 5.9, "excess_of_the_least_direct_gap_over_the_band_gap_in_GLLB-SC_in_eV": 0.02}, "structure": {"origin_choice": 2, "cell": {"a": 7.73}, "sites": [["Si", "8a", 0.125, 0.125, 0.125], ["Si", "16d", 0.5, 0.5, 0.5], ["N", "32e", 0.2574, 0.2574, 0.2574]], "relaxed_in": "r²SCAN", "starting_structure": "a calculated one from the Open Quantum Materials Database"}, "notes_on_the_results": {"notes": ["Band gap in GLLB-SC, by GPAW, on the structure that r²SCAN gave: 5.90 eV, indirect, from a point near k = (0.28, 0.28, 0) to Γ. The least direct gap is 5.92 eV, at Γ. Here k is in the reciprocal axes of the conventional cell.", "The Kohn–Sham levels lie 4.37 eV apart, and the derivative discontinuity raises the empty ones by 1.52 eV.", "Band gap in r²SCAN itself, by our DFT code in the ground state: 4.03 eV, indirect, from a point near k = (0.29, 0.29, 0) to Γ."]}, "run_times": {"this_calculation": ["GPAW, GLLB-SC ground state and band-edge search (14 atoms, 5×5×5 k-mesh): 66 s on 16 vCPUs (Intel Xeon)."]}}